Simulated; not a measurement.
{"formula": "Mg2Pd2Si", "space_group": "C2/c", "property": "relaxed structure and formation energy", "method": {"name": "r²SCAN", "program": "dft", "known_error": "On alloys and other crystals with few anions or none in our tests, it missed measured formation enthalpies by 0.05 eV per atom and volumes by 1.5% on average. Its competing phases and elements may have used one too. Put on one zero, their energies agreed within 0.13 meV per atom in nine of ten, but about one magnetic run in fifty ended in another state."}, "notes": ["A learned potential took the relaxation's first steps, and DFT finished it. No distortion of lower symmetry was looked for, except any that an order of spins or orbitals brings, so the crystal may be unstable against one.", "The hull is built from a list of measured and predicted phases of these elements, in the same method. Most of those were relaxed by a learned potential and then loosely by DFT, which in a few left the potential's cell as it was.", "In our tests the cohesive energies of 22 transition metals missed by 0.4 eV per atom on average, and a compound carries its elements' errors in proportion.", "The states at the Fermi level are averaged over about 0.1 eV.", "The formation energy is relative to hcp Mg, fcc Pd (ferromagnetic in r²SCAN, unlike the real metal; the moments lower that metal by about 10 meV per Pd atom) and diamond Si.", "Our list of phases has no other structure of this formula, so none was compared."], "structure": {"cell": {"a": 9.512, "b": 5.349, "c": 6.806, "beta": 104.72}, "sites": [["Mg", "8f", 0.1537, 0.1172, 0.1496], ["Pd", "8f", 0.1237, 0.3742, 0.4898], ["Si", "4e", 0, 0.6815, 0.25]], "relaxed_in": "r²SCAN", "before_relaxation": {"source": "a calculated one from the Alexandria database", "space_group": "C2/c", "cell": {"a": 9.565, "b": 5.366, "c": 6.887, "beta": 104.8}, "sites": [["Mg", "8f", 0.1542, 0.1178, 0.1489], ["Pd", "8f", 0.1234, 0.3733, 0.4881], ["Si", "4e", 0, 0.6847, 0.25]]}}, "values": {"formation_energy_eV_per_atom": -0.612, "energy_above_hull_meV_per_atom": 32, "cohesive_energy_eV_per_atom": 3.87, "band_gap_eV": 0.0, "states_at_fermi_level_per_eV_per_atom": 0.31, "unenhanced_sommerfeld_coefficient_mJ_per_K2_per_mol_of_atoms": 0.74, "density_g_per_cm3": 5.74, "volume_Å3_per_atom": 16.75, "magnetic_order": "none", "dimensions_of_bonding": 3, "is_polar": false, "nearest_neighbours_Å": {"Pd–Si": 2.38, "Mg–Pd": 2.77}, "neighbours": {"Mg": "6 Pd at 2.77 to 2.92 Å, 3 Si (1 at 2.92, 1 at 2.95 and 1 at 3.21 Å) and 4 Mg (2 at 3.33, 1 at 3.35 and 1 at 3.38 Å) [1 more Si at 3.50 Å]", "Pd": "2 Si at 2.38 and 2.40 Å (110° apart), 2 Pd at 2.72 and 2.75 Å and 6 Mg at 2.77 to 2.92 Å", "Si": "4 Pd (2 at 2.38 and 2 at 2.40 Å) and 6 Mg (2 at 2.92, 2 at 2.95 and 2 at 3.21 Å) [2 more Mg at 3.50 Å]"}, "shortest_distances_of_other_pairs_Å": {"Si–Si": 3.92}, "lowest_mixture_of_other_formulas": [{"formula": "Mg4Pd4Si3", "space_group": "C2/c", "share_of_atoms": 0.733, "formation_energy_eV_per_atom": -0.617, "structure_is_by_analogy": true}, {"formula": "MgPd", "space_group": "Pm-3m", "share_of_atoms": 0.267, "formation_energy_eV_per_atom": -0.717, "structure_is_from": "the Materials Project"}], "energy_above_that_mixture_meV_per_atom": 32}, "notes_on_the_results": {"notes": ["The relaxed crystal is itself among the listed phases, one from Alexandria.", "No lower state came from starting with parallel spins."]}, "run_times": {"relaxation_and_ground_state": ["The learned potential PET-MAD, first guess at the structure, which DFT may not use (10 atoms): 10 s on 4 vCPUs (AMD EPYC).", "r²SCAN single point, 2 runs (10 atoms): 13 s (200 k-points, light settings) and 16 s (72 k-points, spin-polarised) on 4 vCPUs (AMD EPYC).", "r²SCAN single point, 3 runs (10 atoms): from 6 s (200 k-points, spin-polarised, light settings) to 15 s (576 k-points) on 16 vCPUs (AMD EPYC), summing to 31 s.", "r²SCAN relaxation, 2 runs (10 atoms): 16 s (245 k-points, 6 steps) and 30 s (576 k-points, 5 steps) on 16 vCPUs (AMD EPYC).", "r²SCAN single point with band energies (10 atoms, 288 k-points, bands at 375 k-points): 13 s on 16 vCPUs (AMD EPYC).", "Together these used 27 vCPU-minutes."]}}